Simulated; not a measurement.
{"formula": "La3BeScS7", "space_group": "P6_3", "property": "Bader charges", "method": {"name": "r²SCAN, with Bader's analysis of the density", "program": "our DFT code", "known_error": "In our tests on over 100 crystals, our DFT code's and VASP's mean charges of an element differed by 0.01 e in the median, and by about 0.3 e at most, in perchlorates, where our DFT code's match a calculation with all the electrons."}, "notes": ["Sites are numbered by element in the order of the structure's list, and are given only where an element's atoms differ by 0.05 e or more.", "A Bader charge is not an oxidation state: in a salt it's usually smaller, and in an alloy it also counts how the atoms share the space.", "Our own script averages the atoms' charges, and gives any maximum of the density on a bond between two like atoms of a non-metal or metalloid to those atoms.", "The remaining notes are on the crystal's structure and ground state.", "The gap in r²SCAN is typically 20 to 30% too narrow, by our tests."], "values": {"mean_charges_e": {"La": 1.95, "Be": 1.68, "Sc": 1.8, "S": -1.33}, "charges_of_unlike_sites_e": {"S1": -1.36, "S2": -1.31, "S3": -1.35}, "mean_basin_volumes_Å3": {"La": 21.3, "Be": 2.1, "Sc": 9.6, "S": 28.8}}, "structure": {"cell": {"a": 10.244, "c": 6.107}, "sites": [["La", "6c", 0.1398, 0.3942, 0], ["Be", "2b", "1/3", "2/3", 0.4121], ["Sc", "2a", 0, 0, 0.2916], ["S", "2b", "1/3", "2/3", 0.7605], ["S", "6c", 0.082, 0.2292, 0.5438], ["S", "6c", 0.1141, 0.5938, 0.2819]], "relaxed_in": "r²SCAN", "starting_structure": "a calculated one from the Materials Project"}, "ground_state": {"method": "r²SCAN", "program": "our DFT code", "energy_above_hull_meV_per_atom": 59, "magnetic_order": "none"}, "run_times": {"this_property": ["Our DFT code, r²SCAN single point with Bader charges (24 atoms, 96 k-points): 17 s on 16 vCPUs (AMD EPYC)."]}}